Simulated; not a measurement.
{"step": "NbF5* → NbF4* + F*", "covered_by": "H*, 15 in the cell, or 9.8 a nm²", "face": "NbSi₂(10-12)", "about": "Part of a network of reactions for the thermal atomic layer deposition of NbSi2 on itself. The slab was cut from the crystal at rev-vdW-DF2's lattice (a = 4.810, c = 6.607 Å), and is 7.6 Å thick, with its lowest 52% of atoms held and Si outermost. In rev-vdW-DF2 it had the lowest surface energy, by only 1 to 3%, of 24 endings of 6 low-index faces that aren't polar, each in its smallest cell, at chemical potentials midway between those of the film's equilibria with its two neighbouring solids. In rev-vdW-DF2's tests of this slab with Cl, CO and an adatom, a finer k-mesh than the energies' moved an energy of adsorption by up to 0.006 eV (0.5%), a wider cell (where the site was the same) by 0.01 eV (1.0%), and more held layers by 0.03 eV (2.5%), where the percentages are of those energies' mean size.", "method": "Plane-wave PAW DFT in our DFT code. rev-vdW-DF2 made the structures and vibrations, from starts that learned potentials proposed, and r²SCAN+rVV10, optB88-vdW and RPBE are single points on those structures. optB88-vdW is close kin to rev-vdW-DF2, so their agreement shows little. RPBE has no dispersion, so it binds large fragments too weakly, to the slab and to each other. A star marks what is adsorbed. Energies are electronic, with no zero-point energy unless they say so. PET-MAD ran with D3 dispersion. The slab is Nb27Si60, with its lowest 45 atoms held, in a cell of 1.53 nm² by 25 Å, with a dipole correction. Its k-mesh is 2×2 shifted for structures and 3×3 shifted for energies, which are extrapolated from a Gaussian smearing of 0.2 eV. Each energy had a search for lower electronic states. rev-vdW-DF2's also tested for a magnet, and the other methods have spin only where it found one. In a bond or a structure the slab's atoms are marked (s) and the layer's (l), and z is from the slab's highest atom under the layer alone. Atoms count as bonded within 1.22 times the sum of their covalent radii plus 0.1 Å, and hollows of different stacking aren't told apart. Wavenumbers are with the slab held still, so by the reduced mass the stretch of a bond to one of its atoms is too low, by up to about half where that atom is much the lighter. The layer is held still too, so the stretch of a heavy atom's bond to one of its light atoms can be several times too low. The layer's copies are spectators, and whatever the equation names is added to them. Every structure has that same count, which stay whole on the slab but are arranged anew, and its energy is taken against the layer alone, as its own search arranged it, which needn't be the lowest way. What is added can squeeze the spectators into the rest of a small cell, which can cost more than on a wide face at this coverage. Only a metal atom that is added, bare or in a complex, may bond to spectators, and not if one of its ligands is their like. Any other bond to one counts as another species, and so as another step. Whether such a layer would form, or last at a process's temperature, isn't tested here. Each reactant and product is at its lowest found, in a cell of its own with the whole layer. But NbF5* was sought by landing the free molecule, so a lower form may lie behind a barrier. A path may pass through such a form, and the values still count from the given one.", "the_layer_alone_in_rev-vdW-DF2": {"copies_by_their_bonds": {"H to 1 Nb and 1 Si": 12, "H to 1 Si": 3}}, "search": "The learned potential PET-MAD began 18 scans and 40 guesses with the bonds half made, tried tops in 80 further arrangements of the spectators, and refined the lowest. DFT tried 3 of its lowest paths, and a lower one may exist. Moves between sites, of the spectators too, are taken to be faster than the step.", "known_errors": ["Against 15 barriers of small molecules on Ru, Rh, Ir and NiAl, derived from measurements (three are those of functionals that match molecular beams, one of them RPBE), the mean absolute error was 0.41 eV (46% of the mean size) in rev-vdW-DF2, 0.50 (55%) in r²SCAN+rVV10, 0.35 (39%) in optB88-vdW and 0.16 (18%) in RPBE. On average rev-vdW-DF2 put the 7 from the gas 0.56 eV (77%) too low, the 5 splittings on the surface 0.29 eV (31%) too low and the 3 recombinations 0.28 eV (22%) too high. In rev-vdW-DF2, 29 differences between them of over 0.2 eV (0.87 on average) were 58% off, and 86% had the right sign. So rev-vdW-DF2 missed our pass mark (0.2 eV and 25%, with differences under 50% off and 85% right in sign). RPBE met it. Trends between faces are barely tested. No measured case had a halogen, a precursor or a large ligand, or was on Mo or a silicide.", "In all 26 whole reactions that were checked against tabulated enthalpies (of metal halides, carbonyls and RuO₄), all four methods put the way from the gaseous precursor to the film too far uphill, by a mean 1.6 to 1.9 eV a molecule (47% to 57% of the mean size). Their spread doesn't show this error, and how it's shared among the steps is unknown.", "That check is of clean faces. Among spectators only two values were checked, water's binding among O on Ru and CO's barrier to burning among O on Rh (with 0.44 of a layer, against the measured 0.5), and the mean absolute error was 0.18 eV (20% of the mean size) in rev-vdW-DF2, 0.33 (37%) in r²SCAN+rVV10, 0.18 (21%) in optB88-vdW and 0.27 (30%) in RPBE. These are too few for a pass.", "A lower arrangement may exist. A fragment that is no step's reactant has seldom had such a start.", "Of 161 random states and tops on covered faces, a search twice as long from another seed found one lower by over 0.1 eV for 29 (18%), by 1.12 eV at most, and only a higher one for 25. It found one for 1 of the 2 that had none.", "In 14 random cases with no spin in the narrower cells, VASP's r²SCAN+rVV10 gave the saddles' heights over their two ends within 0.008 eV of this program's on average (1.0% of their mean size), and 0.04 eV at worst."], "outcome": "The top is a saddle that was converged on DFT's forces, with a negative curvature along its mode. DFT relaxations from its two sides gave the structures before and after it. Those could stop at 0.05 eV/Å, so either may be a shelf and no true minimum.", "top_above_the_reactants_eV": {"covered": {"rev-vdW-DF2": 0.43, "r²SCAN+rVV10": 0.39, "optB88-vdW": 0.47, "RPBE": 1.13, "range": "0.74 eV, 122% of their mean size (0.08 eV without RPBE)"}, "clean": {"rev-vdW-DF2": 0.01, "r²SCAN+rVV10": 0.03, "optB88-vdW": 0.01, "RPBE": -0.03}}, "top_above_the_free_molecule_eV": {"covered": {"rev-vdW-DF2": -0.11, "r²SCAN+rVV10": -0.24, "optB88-vdW": -0.2, "RPBE": 1.16, "range": "1.40 eV, 327% of their mean size (0.13 eV without RPBE)", "signs": "differ, but only by RPBE's"}, "clean": {"rev-vdW-DF2": -0.7, "r²SCAN+rVV10": -0.99, "optB88-vdW": -0.77, "RPBE": 0.63}}, "rise_of_the_top_from_the_clean_face_eV": {"rev-vdW-DF2": 0.59, "r²SCAN+rVV10": 0.75, "optB88-vdW": 0.57, "RPBE": 0.53, "range": "0.22 eV, 36% of their mean size (0.18 eV without RPBE)", "signs": "agree"}, "entrance": "PET-MAD pressed the molecule through the layer onto the slab and lifted it off in several ways, and DFT relaxed only the highest point of the lowest one or two, with the height of its centre held and springs that keep its bonds from stretching far, which can raise it. A point whose layer then moved by over 0.8 Å is passed over, so the easiest way in may be lower. It lay 3.7 Å from the slab, and at -0.16 eV against the free molecule in rev-vdW-DF2. So no clear barrier over the gas was seen, but the potential may hide one further in.", "rates": {"about": "By transition-state theory, at kT/h over the highest in free energy of the top and the two sides, with no tunnelling, diffusion or count of equivalent paths. Where two fragments meet, a constant is per site, and is to be multiplied by both coverages. The adsorbate's atoms vibrate harmonically on a rigid slab, with imaginary modes and those under 50 cm⁻¹ raised to that, which understates the entropy of what is loosely bound. They leave out the layer's own vibrations and the entropy of its arrangements. The products apart have no energy here, so no rise to them is counted.", "°C": [200, 300, 400], "forward": {"rev-vdW-DF2_zero_point_change_to_the_top_eV": -0.01, "rev-vdW-DF2_prefactor_over_the_top_at_300_°C_per_s": "2.5e+11", "log10_rate_constant_per_s": {"rev-vdW-DF2": [7.0, 7.8, 8.3], "r²SCAN+rVV10": [7.4, 8.1, 8.6], "optB88-vdW": [6.6, 7.4, 8.0], "RPBE": [-0.5, 1.6, 3.1], "range": [7.9, 6.5, 5.5], "range_without_RPBE": [0.8, 0.7, 0.6]}}, "from_the_gas": {"about": "Of an ideal gas that is trapped at every collision, and then either leaves or takes this step, on 15 sites a nm². It assumes a free way to where the path begins, which may be a ready hole in the layer, so the real chance may be orders of magnitude lower.", "collisions_per_site_and_s_at_10_Pa": [5900.0, 5400.0, 4900.0], "log10_chance_per_collision_if_the_way_in_is_free": {"rev-vdW-DF2": [-4.1, -4.1, -4.1], "r²SCAN+rVV10": [-2.7, -3.0, -3.1], "optB88-vdW": [-3.2, -3.4, -3.5], "RPBE": [-17.6, -15.3, -13.6], "range": [14.9, 12.3, 10.5], "range_without_RPBE": [1.4, 1.1, 1.0]}}}, "in_rev-vdW-DF2": {"apart": {"NbF5*": "no bond to the slab; Nb to a spectator's H"}, "along_the_path": {"before": {"eV_against_the_top_on_the_structures_mesh": -0.15, "parting_Nb1–F2_Å": 2.3, "bonded": "Nb to 2 Nb and 3 Si; F to 1 Si (×2); F to 1 Nb"}, "top": {"eV_against_the_top_on_the_structures_mesh": 0.0, "parting_Nb1–F2_Å": 2.96, "bonded": "Nb to 2 Nb and 3 Si; F to 1 Si (×2); F to 1 Nb"}, "after": {"eV_against_the_top_on_the_structures_mesh": -0.01, "parting_Nb1–F2_Å": 3.2, "bonded": "Nb to 2 Nb and 3 Si; F to 1 Si (×2); F to 1 Nb"}}, "at_the_top": {"bonds_to_the_slab_Å": {"Nb1–Nb(s)": [2.94, 3.16], "Nb1–Si(s)": [3.0, 3.09, 3.21], "F2–Si(s)": [1.64], "F3–Nb(s)": [2.33], "F4–Si(s)": [1.74]}, "own_bonds_Å": {"Nb1–F3": 1.98, "Nb1–F4": 2.28, "Nb1–F5": 1.88, "Nb1–F6": 1.88}, "bader_charge_e": -1.61, "bader_charges_e": {"Nb1": 2.03, "F2": -0.87, "F3": -0.7, "F4": -0.86, "F5": -0.59, "F6": -0.63}, "work_function_eV": {"the_layer_alone": 4.55, "with_it": 4.95}, "wavenumbers_cm-1": "51i 61 81 94 100 127 134 172 188 207 241 271 304 449 494 589 617 640", "to_the_nearest_spectators_Å": ["F6–H(l) 2.45", "F6–H(l) 2.78", "F2–H(l) 3.20"], "structure_Å": "Nb1 0.00 0.00 1.05; F2 -0.72 -2.87 1.02; F3 1.47 -1.32 1.15; F4 -2.03 0.95 1.46; F5 -0.75 -0.88 2.53; F6 0.85 1.50 1.81; Nb(s) -1.07 -0.23 -1.67; Nb(s) 1.91 -1.24 -1.14; Si(s) -0.27 2.26 -0.90; Si(s) -0.56 -2.56 -0.58; Si(s) -2.88 0.88 -0.06; H(l) 2.23 2.50 0.05; H(l) 0.64 4.25 1.45; H(l) -2.14 -5.64 0.27"}}, "notes": ["NbF5* is bound differently on the clean face (Nb to 2 Nb and 3 Si; F to 1 Si (×3); F to 1 Nb), so the two faces' values are of unlike states.", "Where a top lies below the reactants or the products, the barrier is only the rise to the higher of those."], "doubts": ["Some of these results are doubtful; see the notes after them."], "notes_on_the_results": {"doubts": ["On PET-MAD 10 of 56 starts of NbF5* broke up, so it may split where it reaches the slab, as most of those starts put it in a ready hole in the layer. Its state is only the lowest that stayed whole.", "In NbF5* on the clean face one Nb–F bond is 2.40 Å, against another's 1.89, so that ligand has nearly left."]}, "run_times": ["a search for a fragment's layers with the learned potential PET-MAD (123 atoms): 2,771 s on 16 vCPUs (AMD EPYC).", "anneals by molecular dynamics, and relaxations with a learned potential, and not DFT (102 atoms): 114 s on one shared H100.", "relaxations with a learned potential, and not DFT (102 atoms): 1 s on one shared H100.", "rev-vdW-DF2 relaxation of a slab in our DFT code, 5 runs (102 atoms): 50 to 97 s each on 16 vCPUs (AMD EPYC).", "rev-vdW-DF2 single point on a slab in our DFT code, with a search for lower electronic states, 4 runs (102 to 108 atoms): 20 to 740 s each on 16 vCPUs (AMD EPYC, Intel Xeon).", "a search for a fragment's poses with the learned potential PET-MAD (93 atoms): 901 s on 16 vCPUs (AMD EPYC).", "a search for a step's saddles with the learned potential PET-MAD, 2 runs (93 to 108 atoms): 708 to 2,869 s each on 16 vCPUs (AMD EPYC, Intel Xeon).", "a search for a fragment's poses among spectators with the learned potential PET-MAD (108 atoms): 1,012 s on 16 vCPUs (Intel Xeon).", "rev-vdW-DF2 search for a saddle and its ends in our DFT code, with the learned potential PET-MAD choosing the steps (108 atoms): 809 s on 16 vCPUs (AMD EPYC).", "r²SCAN+rVV10 single point on a slab in our DFT code, with a search for lower electronic states, 2 runs (102 to 108 atoms): 203 to 459 s each on 16 vCPUs (AMD EPYC, Intel Xeon).", "optB88-vdW single point on a slab in our DFT code, with a search for lower electronic states, 2 runs (102 to 108 atoms): 44 to 79 s each on 16 vCPUs (AMD EPYC, Intel Xeon).", "RPBE single point on a slab in our DFT code, with a search for lower electronic states, 2 runs (102 to 108 atoms): 34 to 39 s each on 16 vCPUs (AMD EPYC).", "rev-vdW-DF2 force constants of an adsorbate by finite differences in our DFT code (108 atoms): 550 s on 16 vCPUs (AMD EPYC)."]}